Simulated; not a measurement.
{"material": "amorphous Sc₂O₃ on Si₃Ge", "family": "amorphous insulators on silicon, germanium and other cubic channels", "design": {"channel": "Si3Ge", "host": "Sc", "guest": null, "share": 0.4, "nitrogen": 0}, "what": "one periodic stack of amorphous Sc₂O₃ and Si₃Ge(001), with two interfaces", "formula": "Sc48Ge24O88Si64", "method": "A stack is periodic, with two abrupt interfaces on Si₃Ge(001), and has no native oxide, interlayer, hydrogen or fixed charge. The insulator has just enough extra anions to take the electrons of the faces' cut bonds. The channel is an unstrained, ordered cell of eight atoms, and not a random alloy. The insulator was melted and quenched between the faces by the learned potential PET-MAD, with every mass set to 25 u, under restraints that keep the channel whole, its back bonds free of anions, the anions apart and the film unpolarised. Then r²SCAN relaxed it for up to about eight steps at one k-point, with the channel's inner planes held, and lined up the two sides by the potentials at their atoms. The insulator's edges are medians over 6 cells of the glass alone, which PET-MAD quenched and r²SCAN relaxed. They are from PBE0 with 1/ε∞ of exact exchange, in one snapshot of PET-MAD's zero-point and 300 K vibrations. The channel's edges are HSE06's at r²SCAN's lattice, with the valence edge raised as spin–orbit coupling raises r²SCAN's. The code is our DFT code, but for the channel's lattice and spin–orbit shift and the glass's ε∞, which are VASP's.", "check_against_measurements": {"summary": "This method failed its check, against internal photoemission from one group on 12 channels and photoemission from seven groups on silicon. Between channels, a change in the insulator's conduction edge over the channel's valence edge was 0.68 eV off (root mean square), where 0.5 was allowed and predicting no change gives 0.70. A change of insulator was 0.69 eV off for electrons, against 0.64, and 0.87 for holes, against 0.92. Without silica, both were about twice as far off as predicting no change. Against internal photoemission, the conduction edges of insulators other than silica lay 0.5 eV too low on silicon, on average, and 0.5 eV too high on germanium. Barriers for holes were 0.7 eV too high on average, and Al₂O₃'s and HfO₂'s on silicon 0.9 to 2.3 eV too high. Nine of the alloy channels weren't compared, SiGe among them. The channel's gap, which the barrier for electrons subtracts, is unchecked, as are the density, the permittivity and the bonds.", "properties": {}}, "caveats": ["The potential feels no long-range field, and it sets where the ions near the interface end up, and so the interface's dipole. Melting eight pairs again in r²SCAN moved their mean barriers by up to 0.7 eV, and the standard errors leave that out.", "A stack has a gap if r²SCAN gives it over 0.3 eV at its one k-point. The others are averaged in, and the mean is unsound if they are the majority.", "By our own rule, a cell is partly crystallised if its cations' strongest Bragg peak is over half a perfect crystal's. Glassy ones have 0.15 to 0.4 of it, and some lie between.", "The hybrid's gaps of these glasses can miss those of real films by about 2 eV either way. Silica's is 9.9 eV against a measured 8.9 (Afanas'ev and Stesmans, 2000)."], "against_photoemission": "This very pair wasn't compared. In the check's Sc₂O₃ on Si, the insulator's conduction edge over the channel's valence edge is 0.33 eV below one group's measured value, and the barrier for holes is 0.51 eV above what follows from that group's gap of the insulator. This design may miss by another amount.", "this_stack": {"electron_barrier_ev": 1.561, "hole_barrier_ev": 3.3, "r2scan_gap_at_one_k_point_ev": 1.147}, "mean_of_all_stacks": {"electron_barrier_ev": 1.84, "hole_barrier_ev": 3.022, "percent_with_a_gap": 90.0}, "partly_crystallised": false, "strongest_bragg_peak_of_the_cations": 0.421, "mean_atom_of_the_channel_faces": {"bonds_to_insulator_anions": 2.062, "bonds_to_insulator_cations": 0.0, "bonds_along_the_face": 0.0, "share_with_under_four_bonds": 0.0}, "largest_force_left_ev_angstrom": 0.102, "quench_ps": 13.8, "structure_from_learned_potential": {"lattice_angstrom": [[10.99, 0.0, 0.0], [0.0, 10.99, 0.0], [0.0, 0.0, 30.727]], "sites_fractional": [["Si", 0.023, 0.0155, 0.4522], ["Si", 0.224, 0.2294, 0.458], ["Si", 0.9707, 0.471, 0.4452], ["Si", 0.2676, 0.7651, 0.443], ["Si", 0.4676, 0.9735, 0.4559], ["Si", 0.763, 0.2698, 0.4446], ["Si", 0.5057, 0.523, 0.4483], ["Si", 0.7215, 0.7191, 0.4517], ["Ge", 0.125, 0.3671, 0.405], ["Si", 0.3736, 0.1276, 0.4106], ["Ge", 0.1205, 0.876, 0.4035], ["Si", 0.3797, 0.631, 0.3993], ["Ge", 0.616, 0.3768, 0.4038], ["Si", 0.8799, 0.1248, 0.4059], ["Ge", 0.6194, 0.8736, 0.4089], ["Si", 0.8703, 0.6254, 0.405], ["Si", 0.9992, 0.2458, 0.3581], ["Ge", 0.2519, 0.0045, 0.3596], ["Si", 0.9967, 0.7481, 0.3592], ["Ge", 0.25, 0.4994, 0.3583], ["Si", 0.4945, 0.2462, 0.3604], ["Ge", 0.75, 0.9994, 0.3611], ["Si", 0.5044, 0.754, 0.357], ["Ge", 0.7478, 0.5005, 0.3578], ["Si", 0.1236, 0.1264, 0.313], ["Si", 0.3764, 0.3736, 0.313], ["Si", 0.1236, 0.6264, 0.313], ["Si", 0.3764, 0.8736, 0.313], ["Si", 0.6236, 0.1264, 0.313], ["Si", 0.8764, 0.3736, 0.313], ["Si", 0.6236, 0.6264, 0.313], ["Si", 0.8764, 0.8736, 0.313], ["Si", 0.9986, 0.0014, 0.2692], ["Si", 0.2514, 0.2486, 0.2692], ["Si", 0.9986, 0.5014, 0.2692], ["Si", 0.2514, 0.7486, 0.2692], ["Si", 0.4986, 0.0014, 0.2692], ["Si", 0.7514, 0.2486, 0.2692], ["Si", 0.4986, 0.5014, 0.2692], ["Si", 0.7514, 0.7486, 0.2692], ["Ge", 0.1236, 0.3736, 0.2245], ["Si", 0.3764, 0.1264, 0.2245], ["Ge", 0.1236, 0.8736, 0.2245], ["Si", 0.3764, 0.6264, 0.2245], ["Ge", 0.6236, 0.3736, 0.2245], ["Si", 0.8764, 0.1264, 0.2245], ["Ge", 0.6236, 0.8736, 0.2245], ["Si", 0.8764, 0.6264, 0.2245], ["Si", 0.9986, 0.2486, 0.1788], ["Ge", 0.2514, 0.0014, 0.1788], ["Si", 0.9986, 0.7486, 0.1788], ["Ge", 0.2514, 0.5014, 0.1788], ["Si", 0.4986, 0.2486, 0.1788], ["Ge", 0.7514, 0.0014, 0.1788], ["Si", 0.4986, 0.7486, 0.1788], ["Ge", 0.7514, 0.5014, 0.1788], ["Si", 0.1236, 0.1264, 0.1341], ["Si", 0.3764, 0.3736, 0.1341], ["Si", 0.1236, 0.6264, 0.1341], ["Si", 0.3764, 0.8736, 0.1341], ["Si", 0.6236, 0.1264, 0.1341], ["Si", 0.8764, 0.3736, 0.1341], ["Si", 0.6236, 0.6264, 0.1341], ["Si", 0.8764, 0.8736, 0.1341], ["Si", 0.0026, 0.9969, 0.0935], ["Si", 0.261, 0.2417, 0.0904], ["Si", 0.0039, 0.4989, 0.0906], ["Si", 0.2584, 0.7435, 0.0867], ["Si", 0.5013, 0.0003, 0.0876], ["Si", 0.7487, 0.2525, 0.0897], ["Si", 0.5002, 0.5027, 0.0869], ["Si", 0.7496, 0.7531, 0.0904], ["Ge", 0.1352, 0.3696, 0.0482], ["Si", 0.3931, 0.1339, 0.0407], ["Ge", 0.1264, 0.8763, 0.0476], ["Si", 0.3858, 0.6287, 0.0349], ["Ge", 0.6165, 0.3649, 0.0415], ["Si", 0.8805, 0.1205, 0.0513], ["Ge", 0.6259, 0.8742, 0.0412], ["Si", 0.8854, 0.6349, 0.0495], ["Si", 0.0225, 0.2216, 0.01], ["Ge", 0.236, 0.0187, 0.0009], ["Si", 0.9862, 0.772, 0.0033], ["Ge", 0.2723, 0.461, 0.9935], ["Si", 0.4899, 0.2493, 0.9792], ["Ge", 0.7803, 0.9917, 0.9989], ["Si", 0.5421, 0.7353, 0.9884], ["Ge", 0.7498, 0.524, 0.0046], ["Sc", 0.335, 0.0499, 0.8982], ["Sc", 0.4532, 0.4852, 0.5612], ["O", 0.8478, 0.1173, 0.6449], ["O", 0.579, 0.0947, 0.5941], ["O", 0.6114, 0.1675, 0.6847], ["O", 0.9668, 0.8886, 0.8957], ["Sc", 0.5428, 0.2298, 0.7414], ["Sc", 0.4087, 0.4262, 0.6631], ["O", 0.9516, 0.7632, 0.687], ["Sc", 0.9194, 0.3239, 0.8403], ["Sc", 0.5634, 0.0127, 0.8097], ["O", 0.988, 0.3945, 0.894], ["Sc", 0.0209, 0.5524, 0.9253], ["Sc", 0.9829, 0.1104, 0.686], ["O", 0.5385, 0.3347, 0.8769], ["O", 0.1818, 0.5056, 0.7428], ["O", 0.272, 0.6948, 0.7963], ["O", 0.9865, 0.9539, 0.4977], ["O", 0.7807, 0.4428, 0.8228], ["Sc", 0.1238, 0.8329, 0.9103], ["O", 0.6854, 0.9003, 0.6726], ["O", 0.0779, 0.2707, 0.6801], ["Sc", 0.017, 0.4176, 0.6511], ["Sc", 0.6734, 0.2127, 0.5458], ["Sc", 0.7503, 0.2895, 0.6854], ["O", 0.8174, 0.3323, 0.5543], ["O", 0.4237, 0.8504, 0.7584], ["O", 0.5919, 0.6042, 0.569], ["Sc", 0.641, 0.337, 0.8242], ["O", 0.501, 0.0109, 0.5055], ["Sc", 0.3771, 0.3039, 0.8513], ["Sc", 0.8308, 0.0803, 0.7724], ["O", 0.7706, 0.2416, 0.8782], ["Sc", 0.943, 0.4556, 0.5473], ["Sc", 0.0648, 0.6249, 0.7146], ["O", 0.056, 0.3525, 0.5851], ["O", 0.474, 0.3334, 0.7921], ["O", 0.8396, 0.5, 0.9544], ["O", 0.0937, 0.5884, 0.6412], ["Sc", 0.1014, 0.2647, 0.9201], ["O", 0.0062, 0.7021, 0.7764], ["Sc", 0.9757, 0.9628, 0.5601], ["O", 0.0579, 0.7118, 0.9617], ["O", 0.2152, 0.6815, 0.4814], ["O", 0.4312, 0.5209, 0.7218], ["O", 0.2419, 0.2921, 0.5068], ["Sc", 0.3562, 0.6949, 0.7329], ["Sc", 0.7918, 0.8289, 0.7184], ["O", 0.6842, 0.9442, 0.7604], ["O", 0.7675, 0.0585, 0.9464], ["Sc", 0.7002, 0.4739, 0.606], ["O", 0.1882, 0.9788, 0.7751], ["Sc", 0.5996, 0.1627, 0.8998], ["O", 0.9517, 0.4754, 0.7115], ["Sc", 0.2164, 0.2324, 0.5747], ["O", 0.2469, 0.2054, 0.8866], ["Sc", 0.9165, 0.215, 0.594], ["O", 0.5884, 0.4102, 0.6575], ["O", 0.5791, 0.3585, 0.5689], ["Sc", 0.4681, 0.9635, 0.5663], ["O", 0.8549, 0.8492, 0.5923], ["O", 0.0676, 0.6664, 0.8724], ["O", 0.3877, 0.2702, 0.7024], ["O", 0.6093, 0.8525, 0.5847], ["O", 0.3975, 0.5799, 0.6251], ["Sc", 0.728, 0.9865, 0.6164], ["O", 0.6163, 0.6154, 0.4623], ["O", 0.4753, 0.8741, 0.8465], ["O", 0.6288, 0.2735, 0.957], ["O", 0.3621, 0.8677, 0.4628], ["Sc", 0.529, 0.722, 0.6265], ["O", 0.6398, 0.6265, 0.982], ["O", 0.6967, 0.4077, 0.7356], ["O", 0.9214, 0.9723, 0.8204], ["Sc", 0.0886, 0.8812, 0.7311], ["O", 0.7708, 0.7593, 0.4988], ["Sc", 0.3173, 0.8599, 0.811], ["O", 0.7621, 0.7529, 0.8579], ["O", 0.7411, 0.6592, 0.7411], ["O", 0.0057, 0.1485, 0.8821], ["Sc", 0.0835, 0.0645, 0.8272], ["O", 0.386, 0.3558, 0.9723], ["Sc", 0.2308, 0.5117, 0.4977], ["Sc", 0.2417, 0.6696, 0.6048], ["Sc", 0.9638, 0.7253, 0.6243], ["Sc", 0.2855, 0.1042, 0.7283], ["O", 0.0003, 0.4421, 0.7973], ["Sc", 0.5294, 0.9296, 0.7124], ["Sc", 0.3201, 0.397, 0.761], ["O", 0.9246, 0.9727, 0.7285], ["O", 0.685, 0.6268, 0.6462], ["Sc", 0.0459, 0.3238, 0.748], ["O", 0.9819, 0.1955, 0.7973], ["O", 0.8441, 0.3687, 0.6364], ["O", 0.8773, 0.2155, 0.726], ["O", 0.6879, 0.2087, 0.4835], ["O", 0.8644, 0.5933, 0.58], ["O", 0.8873, 0.8709, 0.9865], ["O", 0.4557, 0.1362, 0.9436], ["Sc", 0.1428, 0.57, 0.8115], ["O", 0.1301, 0.1443, 0.9827], ["O", 0.4253, 0.4879, 0.492], ["Sc", 0.7342, 0.7287, 0.5593], ["O", 0.2106, 0.2428, 0.7617], ["O", 0.1678, 0.4569, 0.9474], ["O", 0.2119, 0.9391, 0.8624], ["O", 0.0368, 0.501, 0.4926], ["O", 0.3613, 0.8246, 0.6037], ["O", 0.675, 0.0036, 0.868], ["Sc", 0.8568, 0.0364, 0.8883], ["Sc", 0.9243, 0.7834, 0.8392], ["O", 0.8221, 0.0828, 0.5625], ["O", 0.5274, 0.8005, 0.9419], ["Sc", 0.4594, 0.1669, 0.6405], ["O", 0.0737, 0.1026, 0.5877], ["O", 0.3475, 0.3153, 0.6119], ["O", 0.2454, 0.9484, 0.9481], ["O", 0.9512, 0.2715, 0.9672], ["O", 0.5013, 0.741, 0.6911], ["O", 0.4553, 0.0787, 0.7573], ["O", 0.1246, 0.1209, 0.4652], ["O", 0.2615, 0.5457, 0.5575], ["O", 0.6725, 0.1755, 0.7919], ["O", 0.1084, 0.8242, 0.6017], ["Sc", 0.8009, 0.3261, 0.9368], ["Sc", 0.8342, 0.5153, 0.7655], ["O", 0.2675, 0.4355, 0.8245], ["Sc", 0.6166, 0.8292, 0.8837], ["O", 0.2027, 0.7541, 0.7045], ["Sc", 0.6185, 0.568, 0.7038], ["O", 0.1471, 0.0117, 0.6869], ["O", 0.4572, 0.1201, 0.854], ["Sc", 0.2422, 0.9538, 0.6302], ["O", 0.3259, 0.0774, 0.5906], ["O", 0.3913, 0.0185, 0.6729], ["O", 0.8641, 0.3744, 0.4616]]}, "structure_after_r2scan": {"lattice_angstrom": [[10.99, 0.0, 0.0], [0.0, 10.99, 0.0], [0.0, 0.0, 30.727]], "sites_fractional": [["Si", 0.0158, 0.0185, 0.447], ["Si", 0.218, 0.2261, 0.4575], ["Si", 0.9642, 0.4701, 0.4449], ["Si", 0.2708, 0.7689, 0.4437], ["Si", 0.4671, 0.9784, 0.457], ["Si", 0.7603, 0.2689, 0.4432], ["Si", 0.5013, 0.5262, 0.4448], ["Si", 0.719, 0.7172, 0.4506], ["Ge", 0.1221, 0.3687, 0.4056], ["Si", 0.3715, 0.1285, 0.4114], ["Ge", 0.121, 0.8756, 0.4034], ["Si", 0.379, 0.638, 0.3979], ["Ge", 0.6138, 0.378, 0.4033], ["Si", 0.8785, 0.1304, 0.403], ["Ge", 0.6188, 0.8767, 0.4103], ["Si", 0.8682, 0.6253, 0.4047], ["Si", 0.0001, 0.2479, 0.3567], ["Ge", 0.2527, 0.0042, 0.3593], ["Si", 0.9971, 0.7474, 0.3589], ["Ge", 0.2499, 0.5011, 0.3583], ["Si", 0.4937, 0.2455, 0.36], ["Ge", 0.749, 1.0, 0.3602], ["Si", 0.5067, 0.7576, 0.3564], ["Ge", 0.7474, 0.5002, 0.3572], ["Si", 0.1236, 0.1264, 0.313], ["Si", 0.3764, 0.3736, 0.313], ["Si", 0.1236, 0.6264, 0.313], ["Si", 0.3764, 0.8736, 0.313], ["Si", 0.6236, 0.1264, 0.313], ["Si", 0.8764, 0.3736, 0.313], ["Si", 0.6236, 0.6264, 0.313], ["Si", 0.8764, 0.8736, 0.313], ["Si", 0.9986, 0.0014, 0.2692], ["Si", 0.2514, 0.2486, 0.2692], ["Si", 0.9986, 0.5014, 0.2692], ["Si", 0.2514, 0.7486, 0.2692], ["Si", 0.4986, 0.0014, 0.2692], ["Si", 0.7514, 0.2486, 0.2692], ["Si", 0.4986, 0.5014, 0.2692], ["Si", 0.7514, 0.7486, 0.2692], ["Ge", 0.1236, 0.3736, 0.2245], ["Si", 0.3764, 0.1264, 0.2245], ["Ge", 0.1236, 0.8736, 0.2245], ["Si", 0.3764, 0.6264, 0.2245], ["Ge", 0.6236, 0.3736, 0.2245], ["Si", 0.8764, 0.1264, 0.2245], ["Ge", 0.6236, 0.8736, 0.2245], ["Si", 0.8764, 0.6264, 0.2245], ["Si", 0.9986, 0.2486, 0.1788], ["Ge", 0.2514, 0.0014, 0.1788], ["Si", 0.9986, 0.7486, 0.1788], ["Ge", 0.2514, 0.5014, 0.1788], ["Si", 0.4986, 0.2486, 0.1788], ["Ge", 0.7514, 0.0014, 0.1788], ["Si", 0.4986, 0.7486, 0.1788], ["Ge", 0.7514, 0.5014, 0.1788], ["Si", 0.1236, 0.1264, 0.1341], ["Si", 0.3764, 0.3736, 0.1341], ["Si", 0.1236, 0.6264, 0.1341], ["Si", 0.3764, 0.8736, 0.1341], ["Si", 0.6236, 0.1264, 0.1341], ["Si", 0.8764, 0.3736, 0.1341], ["Si", 0.6236, 0.6264, 0.1341], ["Si", 0.8764, 0.8736, 0.1341], ["Si", 0.0015, 0.9964, 0.0934], ["Si", 0.2574, 0.2429, 0.0902], ["Si", 0.0017, 0.5001, 0.0907], ["Si", 0.2561, 0.7431, 0.0865], ["Si", 0.4995, 1.0, 0.0875], ["Si", 0.7462, 0.2537, 0.0898], ["Si", 0.4991, 0.5025, 0.0866], ["Si", 0.748, 0.7535, 0.0901], ["Ge", 0.1254, 0.3666, 0.048], ["Si", 0.3836, 0.1279, 0.0406], ["Ge", 0.1181, 0.8698, 0.047], ["Si", 0.3794, 0.6245, 0.034], ["Ge", 0.6109, 0.3618, 0.0405], ["Si", 0.8752, 0.1184, 0.0517], ["Ge", 0.6204, 0.8713, 0.0403], ["Si", 0.8793, 0.6307, 0.0484], ["Si", 0.0151, 0.2179, 0.0094], ["Ge", 0.2251, 0.0129, 0.0015], ["Si", 0.9765, 0.7684, 0.0024], ["Ge", 0.2611, 0.4551, 0.9936], ["Si", 0.4752, 0.2428, 0.9814], ["Ge", 0.7767, 0.9889, 0.9997], ["Si", 0.5347, 0.728, 0.9886], ["Ge", 0.7435, 0.5191, 0.0038], ["Sc", 0.318, 0.0436, 0.8999], ["Sc", 0.4376, 0.4703, 0.5537], ["O", 0.8208, 0.0939, 0.6419], ["O", 0.5548, 0.0647, 0.595], ["O", 0.5921, 0.1207, 0.6888], ["O", 0.9631, 0.8867, 0.8925], ["Sc", 0.5251, 0.2072, 0.742], ["Sc", 0.3914, 0.3936, 0.6591], ["O", 0.9295, 0.7349, 0.6828], ["Sc", 0.9096, 0.3089, 0.8391], ["Sc", 0.5553, 0.9967, 0.8108], ["O", 0.9835, 0.3898, 0.8901], ["Sc", 0.0058, 0.5437, 0.9245], ["Sc", 0.9644, 0.0823, 0.681], ["O", 0.5223, 0.3189, 0.8771], ["O", 0.1811, 0.5096, 0.7424], ["O", 0.2611, 0.6811, 0.7974], ["O", 0.9626, 0.9526, 0.4896], ["O", 0.7665, 0.4182, 0.8182], ["Sc", 0.1154, 0.8223, 0.9095], ["O", 0.6684, 0.8656, 0.6701], ["O", 0.0524, 0.2453, 0.675], ["Sc", 0.9933, 0.3938, 0.6465], ["Sc", 0.635, 0.1773, 0.5384], ["Sc", 0.7257, 0.249, 0.6807], ["O", 0.7796, 0.3133, 0.5533], ["O", 0.3913, 0.8334, 0.7517], ["O", 0.5823, 0.5757, 0.5653], ["Sc", 0.6279, 0.3133, 0.8255], ["O", 0.5032, 0.0205, 0.5071], ["Sc", 0.363, 0.2907, 0.8508], ["Sc", 0.8161, 0.0583, 0.7698], ["O", 0.755, 0.2297, 0.8782], ["Sc", 0.9139, 0.4313, 0.5405], ["Sc", 0.0506, 0.6053, 0.71], ["O", 0.0245, 0.3314, 0.5799], ["O", 0.459, 0.3145, 0.7919], ["O", 0.8281, 0.4856, 0.9528], ["O", 0.0803, 0.5613, 0.6402], ["Sc", 0.0894, 0.262, 0.9193], ["O", 0.002, 0.7031, 0.7722], ["Sc", 0.9368, 0.9518, 0.5513], ["O", 0.0443, 0.706, 0.9599], ["O", 0.2145, 0.6809, 0.4802], ["O", 0.4152, 0.4907, 0.7181], ["O", 0.2347, 0.2823, 0.5072], ["Sc", 0.3314, 0.6689, 0.7317], ["Sc", 0.7779, 0.8033, 0.7169], ["O", 0.6678, 0.9213, 0.759], ["O", 0.7622, 0.0625, 0.9475], ["Sc", 0.6721, 0.4286, 0.601], ["O", 0.1689, 0.9639, 0.7751], ["Sc", 0.5828, 0.1469, 0.9021], ["O", 0.9426, 0.4513, 0.7088], ["Sc", 0.1916, 0.2036, 0.5729], ["O", 0.2326, 0.1972, 0.8861], ["Sc", 0.884, 0.196, 0.5901], ["O", 0.5604, 0.3346, 0.6477], ["O", 0.5431, 0.3281, 0.5604], ["Sc", 0.447, 0.9392, 0.565], ["O", 0.8401, 0.8277, 0.5896], ["O", 0.0527, 0.6575, 0.8707], ["O", 0.3733, 0.2433, 0.703], ["O", 0.5918, 0.8243, 0.5818], ["O", 0.3872, 0.548, 0.6221], ["Sc", 0.7058, 0.9566, 0.6144], ["O", 0.6123, 0.6146, 0.462], ["O", 0.4742, 0.8493, 0.8403], ["O", 0.6123, 0.2635, 0.9568], ["O", 0.3637, 0.8702, 0.4668], ["Sc", 0.5142, 0.6928, 0.626], ["O", 0.6359, 0.6225, 0.9804], ["O", 0.6765, 0.3787, 0.7293], ["O", 0.9043, 0.957, 0.8185], ["Sc", 0.072, 0.8579, 0.7329], ["O", 0.769, 0.7525, 0.4985], ["Sc", 0.308, 0.8472, 0.8088], ["O", 0.7554, 0.7387, 0.8588], ["O", 0.7285, 0.6325, 0.7399], ["O", 0.9906, 0.1438, 0.88], ["Sc", 0.0652, 0.0457, 0.8278], ["O", 0.3735, 0.3507, 0.9718], ["Sc", 0.2172, 0.5085, 0.494], ["Sc", 0.2294, 0.6425, 0.6049], ["Sc", 0.9534, 0.7025, 0.6201], ["Sc", 0.2693, 0.0788, 0.728], ["O", 0.9871, 0.423, 0.7925], ["Sc", 0.5153, 0.9112, 0.7119], ["Sc", 0.3037, 0.3769, 0.7588], ["O", 0.9075, 0.9475, 0.7257], ["O", 0.6517, 0.5737, 0.6455], ["Sc", 0.0219, 0.2932, 0.7444], ["O", 0.9638, 0.1761, 0.7953], ["O", 0.8193, 0.3409, 0.6348], ["O", 0.8605, 0.188, 0.7226], ["O", 0.6841, 0.1945, 0.4785], ["O", 0.8511, 0.5697, 0.5771], ["O", 0.8808, 0.8689, 0.9837], ["O", 0.4389, 0.1291, 0.9447], ["Sc", 0.1307, 0.5549, 0.8089], ["O", 0.123, 0.1408, 0.9824], ["O", 0.4138, 0.4852, 0.4861], ["Sc", 0.7205, 0.7025, 0.5565], ["O", 0.1898, 0.2265, 0.7569], ["O", 0.1549, 0.4509, 0.9471], ["O", 0.2052, 0.9279, 0.8618], ["O", 0.0263, 0.5026, 0.4927], ["O", 0.353, 0.7947, 0.6052], ["O", 0.6621, 0.9867, 0.8707], ["Sc", 0.8429, 0.0283, 0.8891], ["Sc", 0.915, 0.7713, 0.8386], ["O", 0.7874, 0.0605, 0.5585], ["O", 0.5169, 0.7906, 0.9412], ["Sc", 0.4451, 0.1452, 0.6416], ["O", 0.0367, 0.0843, 0.5807], ["O", 0.3114, 0.2772, 0.6147], ["O", 0.2303, 0.9411, 0.9483], ["O", 0.9437, 0.2669, 0.966], ["O", 0.4873, 0.7111, 0.6912], ["O", 0.437, 0.0571, 0.7607], ["O", 0.1184, 0.1172, 0.4645], ["O", 0.2506, 0.5318, 0.5542], ["O", 0.6595, 0.1546, 0.7917], ["O", 0.1046, 0.7921, 0.6034], ["Sc", 0.7835, 0.3097, 0.9383], ["Sc", 0.815, 0.4808, 0.7594], ["O", 0.2519, 0.4186, 0.8221], ["Sc", 0.6054, 0.8097, 0.8827], ["O", 0.1861, 0.7381, 0.7003], ["Sc", 0.5959, 0.5491, 0.7053], ["O", 0.1299, 0.9905, 0.6859], ["O", 0.4451, 0.1015, 0.8557], ["Sc", 0.2309, 0.9186, 0.6325], ["O", 0.2975, 0.0407, 0.588], ["O", 0.3743, 0.9956, 0.6732], ["O", 0.8583, 0.3732, 0.4652]]}, "definitions": "The barrier for holes is the channel's valence edge less the insulator's, and that for electrons is the insulator's conduction edge less the channel's. By our own rule, the glass's valence edge passes over one filled level for every 20 anions, which in oxides usually puts it 0.2 to 0.7 eV under the highest, and with nitrogen can put it further. Its conduction edge passes over up to as many empty levels that are spread over fewer than ten atoms.", "run_times": ["r²SCAN and HSE06 on the channel's crystal in our DFT code (8 atoms): 120 s on 16 vCPUs (Intel Xeon).", "melt, quench and vibrations of the glass with PET-MAD, 6 runs (105 atoms): 959 to 2,937 s each on 4 vCPUs (AMD EPYC, Intel Xeon).", "r²SCAN relaxation of the glass in our DFT code, 6 runs (105 atoms): 75 to 466 s each on 16 vCPUs (AMD EPYC, Intel Xeon).", "levels of the glass in our DFT code, once with HSE06 and twice with dielectric-dependent PBE0, 6 runs (105 atoms): 253 to 497 s each on 16 vCPUs (AMD EPYC).", "melt and quench of the insulator on the channel with PET-MAD, 10 runs (224 atoms): 526 to 924 s each on 16 vCPUs (Intel Xeon).", "r²SCAN relaxation of the stack in our DFT code, 10 runs (224 atoms): 149 to 356 s each on 16 vCPUs (AMD EPYC)."]}